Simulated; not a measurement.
{"formula": "Y3InO6", "space_group": "R-3", "property": "point defect", "of": {"defect": "Mg on In's site", "site": ["In", "3a", 0, 0, 0]}, "method": {"name": "DD-RSH-CAM supercell at one k-point, with the atoms held where r²SCAN left them after a search in PBEsol, and corrected for its size", "program": "VASP 6.6.1, with our DFT code for the band gap and the permittivities, and pydefect 0.10.1 for the correction", "known_error": "Four deep acceptors' levels were 0.4 to 1.2 eV deeper than measured."}, "notes": ["VASP then ran DD-RSH-CAM on four of the defect's structures and on the perfect cell, with the atoms held. Those are the states that were stable in r²SCAN or might become so, and the hybrid hasn't tested any other charge. The valence-band top is the perfect cell's highest level, moved by r²SCAN's step from its k-point to the true top, and the gap of 6.6 eV is DD-RSH-CAM's by our DFT code. DD-RSH-CAM's share of exact exchange falls from 100% at short range to 26% at long range, which is the inverse of the crystal's electronic permittivity, and is half way between at 0.3 Å.", "This Mg has no valence electron left to give once the defect's charge is −1, so at +1 the further holes are on the host's atoms. Only the nearest neighbours are listed, so longer bonds may be left out.", "In our tests on nine oxides of Zn, Cd or main-group metals, DD-RSH-CAM's gap was always wider than the measured one, by 0.7 eV on average. So this gap may be too wide, and levels may lie nearer one edge or both than is given.", "The remaining notes are on the crystal's structure and ground state.", "The gap in r²SCAN is typically 20 to 30% too narrow, by our tests."], "caution": "Some of these results are doubtful; see the notes after them.", "structure": {"cell": {"a": 9.52, "c": 11.063}, "sites": [["Y", "18f", 0.0407, 0.2665, 0.2065], ["In", "3a", 0, 0, 0], ["In", "3b", 0, 0, 0.5], ["O", "18f", 0.0267, 0.2136, 0.4028], ["O", "18f", 0.028, 0.1872, 0.8752]], "relaxed_in": "r²SCAN", "starting_structure": "a calculated one from the Alexandria database"}, "values": {"host_band_gap_eV": 6.58, "stable_charges": [1, -1], "transition_levels": [{"charges": "+1/-1", "above_valence_band_eV": 1.84, "below_conduction_band_eV": 4.74}]}, "ground_state": {"method": "r²SCAN", "program": "our DFT code", "energy_above_hull_meV_per_atom": 9, "magnetic_order": "none"}, "notes_on_the_results": {"notes": ["Charges from +3 to −1 were calculated, in a supercell of 60 atoms whose images lie 9.5 Å apart. There, at one mean-value k-point, away from Γ, VASP relaxed 15 defect structures with PBEsol, and then, with r²SCAN, the best at each charge that the defect held. A relaxation stops, often at its first step in the second functional, once it is predicted to gain under 4 meV more in the first or 8 meV in the second, and that gain is counted. One that runs out of steps may have up to 50 meV left. The size correction (after Kumagai and Oba) uses a static permittivity of 10.5 to 12.1 by axis. Of two sites it is on the one that is lowest at a charge of −1, by 0.31 eV in PBEsol. Its other charges were started only there, and on another site its levels may differ.", "As the Fermi level rises through the gap, the defect's charge goes from +1 to −1. (+1/−1) lies 1.84 eV above the valence-band top and 4.74 eV below the conduction-band bottom. It takes more than one electron at once (negative U), and there the charge 0 lies 0.14 eV higher.", "Counting from the valence-band top, the study from r²SCAN's energies, in HSE06's gap of 5.2 eV, has (+1/0) unsettled at 0.16 eV; (0/−1) at 1.07 eV. That puts (0/−1) 4.13 eV below HSE06's conduction-band bottom. That study's energy at a charge of 0 isn't plain r²SCAN's, whose self-interaction tends to spread a carrier. The trapped hole's energy is taken from its orbital, as calculated in the same structure without that carrier.", "At a charge of −1, it has 6 O at 2.11 Å, where In had 6 O at 2.16 Å. At a charge of +1, it has 6 O at 1.97 to 2.17 Å, where In had 6 O at 2.16 Å, and 2 O atoms have moved 0.6 to 0.8 Å off their sites, and two O have formed a bond of 1.53 Å.", "At a charge of +1, DD-RSH-CAM leaves a force of 1.1 eV/Å, net of any in the perfect cell, on an atom, so that state might gain up to some tenths of an eV by relaxing. With self-interaction taken out, the study in r²SCAN traps a hole 1.07 eV from the valence-band top, at a charge of 0. Methods can differ by half an eV or more on such a carrier, even on one structure.", "The remaining notes are on the crystal's structure and ground state.", "Learned potentials relaxed some other structures of this formula and put them higher, and DFT didn't calculate them, so one may still be lower."]}, "run_times": {"this_property": ["Our DFT code, r²SCAN DFPT permittivity and Born charges with their ground state (20 atoms, 32 k-points, further k-points of its own for the field's response): 38 s on 4 vCPUs (Intel Xeon 6975P-C).", "Our DFT code, RPA@r²SCAN dielectric matrix at one q-point with its ground state (20 atoms, 4 k-points, 1,208 empty bands, 150 eV screening cutoff): 20 s on 16 vCPUs (AMD EPYC).", "Our DFT code, DD-RSH-CAM single point (20 atoms, 3×3×3 k-mesh): 29 s on 16 vCPUs (AMD EPYC).", "Our DFT code, DD-RSH-CAM's screened stand-in single point with band energies (20 atoms, 3×3×3 k-mesh, bands at 2 k-points): 50 s on 16 vCPUs (AMD EPYC).", "Our DFT code, r²SCAN single point (20 atoms, 32 k-points): 5 s on 4 vCPUs (AMD EPYC 9R45).", "Our DFT code, HSE06 single point with band energies (20 atoms, 3×3×3 k-mesh, bands at 2 k-points): 82 s on 16 vCPUs (AMD EPYC).", "Our DFT code, r²SCAN single point with band energies (20 atoms, 81 k-points, bands at 4 k-points): 15 s on 4 vCPUs (Intel Xeon Platinum 8259CL).", "Our DFT code, r²SCAN DFPT Γ-point phonons, permittivity and Born charges with their ground state (20 atoms, 32 k-points, further k-points of its own for the field's response): 24 s on 16 vCPUs (AMD EPYC).", "pydefect, finite-size charge corrections, 20 runs: 2 to 3 s each on 4 vCPUs (AMD EPYC), summing to 43 s.", "Its runs, timed or not, include those on the perfect crystal, and the semilocal search for the defect's structures."]}}